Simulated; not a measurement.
{"formula": "Nd2SiO4Se", "space_group": "Pbcm", "property": "dielectric response", "method": {"name": "r²SCAN perturbation theory, at 0 K", "program": "our DFT code", "known_error": "In our tests against measurements, in r²SCAN, electronic permittivities of main-group and closed-shell compounds were typically 4% too high (65 crystals), and static ones from 20 to 40 were 16% off (20, mostly measured at room temperature); in oxides with 4f in the core, three electronic ones were within 7% and four static ones under 30 were 1 to 22% off."}, "notes": ["The indices and the reflectance, at normal incidence, hold well below the gap and above the vibrations, and the polarisability is by Clausius and Mossotti's relation. A single permittivity is a mean over directions, and the single index and the reflectance follow from the mean electronic permittivity. The principal indices are listed lowest first, and the birefringence is their spread.", "Tensors have x along a and y in the plane of a and b, and a Born tensor is that of the atom at its site's listed position, with a row for each direction of the field. An element's sites are numbered in the structure's order.", "The listed frequencies are harmonic, at Γ and transverse, with each degenerate set given once. Stability away from Γ wasn't calculated.", "The remaining notes are on the crystal's structure and ground state.", "Nd is calculated as trivalent, with its 4f electrons held in the core, so their moment and levels are left out. Its PAW file is pslibrary's, regenerated with an added f projector that was set by agreement with VASP.", "The gap in r²SCAN is usually too narrow, but the 4f levels that are left out, above all Pr's and Tb's, can really lie inside a wide gap, and make the real one narrower still."], "structure": {"cell": {"a": 6.204, "b": 7.197, "c": 11.054}, "sites": [["Nd", "4c", 0.1079, 0.25, 0], ["Nd", "4d", 0.3718, 0.5352, 0.25], ["Si", "4c", 0.612, 0.25, 0], ["O", "8e", 0.2309, 0.5753, 0.0324], ["O", "8e", 0.4511, 0.2341, 0.6173], ["Se", "4d", 0.0781, 0.8895, 0.25]], "relaxed_in": "r²SCAN", "starting_structure": "a calculated one from the Materials Project"}, "values": {"static_permittivity": 20.7, "electronic_permittivity": 4.86, "ionic_permittivity": 15.9, "refractive_index": 2.2, "principal_refractive_indices": [2.202, 2.204, 2.206], "birefringence": 0.004, "reflectance_below_the_gap": 0.141, "electronic_polarisability_Å3_per_formula_unit": 16.6, "static_permittivity_tensor": [[13.9, 0, 0], [0, 20.7, 0], [0, 0, 27.6]], "electronic_permittivity_tensor": [[4.85, 0, 0], [0, 4.86, 0], [0, 0, 4.87]], "born_charges_e": [{"site": "Nd1", "mean": 4.16, "tensor": [[3.98, 0, 0], [0, 4.17, -0.04], [0, 0.16, 4.32]]}, {"site": "Nd2", "mean": 4.05, "tensor": [[4.24, -0.17, 0], [-0.1, 4.14, 0], [0, 0, 3.78]]}, {"site": "Si", "mean": 3.35, "tensor": [[3.76, 0, 0], [0, 2.7, -0.06], [0, -0.25, 3.58]]}, {"site": "O1", "mean": -2.31, "tensor": [[-2.17, -0.27, -0.08], [-0.33, -2.49, 0.24], [-0.1, 0.2, -2.28]]}, {"site": "O2", "mean": -2.34, "tensor": [[-2.66, -0.4, 0.03], [-0.23, -1.91, 0.13], [-0.02, 0.06, -2.45]]}, {"site": "Se", "mean": -2.25, "tensor": [[-2.34, 0.32, 0], [0.35, -2.2, 0], [0, 0, -2.22]]}], "infrared_active_frequencies_cm-1": [42, 53, 101, 106, 107, 121, 128, 133, 134, 149, 164, 182, 208, 223, 257, 262, 270, 281, 285, 310, 362, 370, 390, 425, 444, 527, 527, 528, 550, 830, 838, 854, 913, 926, 960], "permittivity_that_each_adds": [4.14, 3.2, 0.03, 0.92, 0.0, 1.5, 0.02, 0.59, 0.03, 0.39, 0.63, 0.03, 0.12, 1.14, 0.72, 0.02, 0.08, 0.06, 1.03, 0.05, 0.01, 0.0, 0.01, 0.14, 0.15, 0.03, 0.13, 0.15, 0.03, 0.08, 0.01, 0.13, 0.08, 0.16, 0.02], "other_optical_frequencies_cm-1": [56, 63, 65, 78, 90, 97, 111, 113, 113, 116, 127, 128, 133, 138, 139, 143, 152, 155, 162, 171, 187, 221, 233, 233, 249, 253, 259, 266, 278, 290, 296, 315, 315, 316, 337, 361, 362, 373, 456, 459, 465, 473, 502, 519, 553, 554, 556, 581, 828, 836, 839, 844, 864, 911, 917, 918, 921, 923], "highest_polar_longitudinal_frequency_cm-1": 978}, "ground_state": {"method": "r²SCAN", "program": "our DFT code", "energy_above_hull_meV_per_atom": 0, "magnetic_order_without_4f_moments": "none"}, "notes_on_the_results": {"notes": ["Of the 15.9 that the ions add to the mean permittivity, 4.14 comes from the vibration at 42 cm⁻¹ (kinetic energy 82% Nd), 3.20 from that at 53 cm⁻¹ (57% Se and 42% Nd) and 1.50 from that at 121 cm⁻¹ (66% Nd and 25% Se). The polar vibrations' mean frequency, weighted by what each adds and taken over inverse squares, is 65 cm⁻¹.", "The lowest optical vibration's kinetic energy is 82% Nd, and the highest one's 54% O and 46% Si.", "The structure's symmetry forbids piezoelectricity."]}, "run_times": {"this_property": ["Our DFT code, r²SCAN DFPT Γ-point phonons, permittivity and Born charges with their ground state (32 atoms, 24 k-points, 192-point k-mesh for the field's response in a reduced basis): 15 min on 16 vCPUs (AMD EPYC)."]}}